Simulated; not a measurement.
{"formula": "VFe2Zn", "space_group": "P4/mmm", "property": "plasma frequency and Fermi velocity", "method": {"name": "r²SCAN", "program": "The DFT code and BoltzTraP2 26.3.1", "known_error": "In our tests on 28 metals, its plasma frequencies missed the measured ones by 13% in the median and were mostly too high, most of all in the magnets Fe and FeSn, at 1.7 and 2.6 times the measured."}, "notes": ["BoltzTraP2 interpolated the bands from 480 irreducible k-points. The sums over the Fermi surface are at 300 K, without spin–orbit coupling. The plasma frequency is Drude's, unscreened. All electrons are taken to have one mean free path λ, which isn't calculated. Correlations that make electrons heavier are left out.", "These are the figures of the magnetic order that is given, and can change much with that order.", "The remaining notes are on the crystal's structure and ground state.", "r²SCAN puts the magnetic metals Cr, Fe and Co too low in energy beside many of their compounds, so one that has been made can seem unstable, most of all where that element is among its competing phases.", "r²SCAN can give a metal moments that are too large, or that the real one lacks, and can choose the wrong order."], "structure": {"cell": {"a": 3.028, "c": 5.442}, "sites": [["V", "1a", 0, 0, 0], ["Fe", "2h", 0.5, 0.5, 0.2408], ["Zn", "1b", 0, 0, 0.5]], "relaxed_in": "r²SCAN", "starting_structure": "a calculated one from the Alexandria database"}, "values": {"plasma_frequency_eV": 2.39, "rms_fermi_velocity_1e5_m_per_s": 2.2, "resistivity_times_mean_free_path_1e-16_ohm_m2": 25.5, "lowest_plasma_frequency_eV": 1.0, "highest_plasma_frequency_eV": 2.84, "resistivity_times_mean_free_path_along_best_axis_1e-16_ohm_m2": 18.0, "resistivity_times_mean_free_path_along_worst_axis_1e-16_ohm_m2": 158}, "ground_state": {"method": "r²SCAN", "program": "dft", "energy_above_hull_meV_per_atom": 121, "magnetic_order": "antiferromagnetic"}, "notes_on_the_results": {"notes": ["The plasma frequency is 2.84 eV in the ab plane and 1.00 along c, with a root mean square of 2.39. On their own k-mesh, these sums have 0.56 states per eV and atom at the Fermi level.", "The resistivity times λ is 18.0 × 10⁻¹⁶ Ω m² in the ab plane and 158 along c, with a harmonic mean of 25.5."]}, "run_times": {"this_property": ["r²SCAN single point with band energies, 5 runs (8 atoms, 2,048 k-points, spin-polarised): from 14 s (bands at 84 k-points) to 22 s (bands at 480 k-points) on 16 vCPUs (AMD EPYC), summing to 93 s.", "BoltzTraP2, band interpolation and Boltzmann transport, 3 runs (8 atoms, 12 bands): from 7 s (84 irreducible k-points) to 10 s (480 irreducible k-points) on 4 vCPUs (AMD EPYC), summing to 24 s.", "Together these used 26 vCPU-minutes."]}}